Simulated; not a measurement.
{"formula": "NpPt", "space_group": "Cmcm", "property": "relaxed structure and formation energy", "method": {"name": "r²SCAN", "program": "dft", "known_error": "On compounds of Pa to Cm in our tests, with or without rVV10, it missed over 50 measured formation enthalpies by 0.07 to 0.08 eV per atom and 147 volumes by 2.2% on average."}, "notes": ["A learned potential took the relaxation's first steps, and DFT finished it. No distortion of lower symmetry was looked for, except any that an order of spins or orbitals brings, so the crystal may be unstable against one.", "The values with spin–orbit coupling rest on a further run, with no atom moved and the spins started along c. All the others leave it out. With Pa to Cm we haven't tested the coupling's effect on the formation energy against measurement, and it can differ much between functionals and between programs.", "The hull is built from a list of measured and predicted phases of these elements, in the same method. Most of those were relaxed by a learned potential and then loosely by DFT, which in a few left the potential's cell as it was.", "In our tests the cohesive energies of 22 transition metals missed by 0.4 eV per atom on average, and a compound carries its elements' errors in proportion.", "In our tests the cohesive energies of Th to Cm missed by up to 1 eV per atom.", "The states at the Fermi level are averaged over about 0.1 eV.", "The formation energy is relative to α-Np and fcc Pt.", "The relaxed crystal is itself among the listed phases, one from the Materials Project.", "A partly filled 5f shell has several states in r²SCAN, and a calculation can end in one that is up to 0.1 eV per atom above the lowest, with another gap and another ranking of the magnetic orders. In our tests, r²SCAN's volumes for metals with moments on uranium, plutonium or americium ran from 6% too small to 15% too large.", "The moments on neptunium are the spins alone, without the orbital moment, which opposes the spin and is usually as large or larger. The real moments on neptunium, and their order, may be quite different, and in many such metals they vanish.", "Neptunium has no stable isotope, so this crystal is radioactive.", "DFT can miss strong correlation in the 5f bands of neptunium, so the real states at the Fermi level may be quite different.", "r²SCAN can give a metal moments that are too large, or that the real one lacks, and can choose the wrong order."], "caution": "Some of these results are doubtful; see the notes after them.", "values": {"formation_energy_eV_per_atom": -1.071, "energy_above_hull_meV_per_atom": 0, "cohesive_energy_eV_per_atom": 6.09, "band_gap_eV": 0.0, "states_at_fermi_level_per_eV_per_atom": 0.71, "unenhanced_sommerfeld_coefficient_mJ_per_K2_per_mol_of_atoms": 1.68, "density_g_per_cm3": 15.41, "volume_Å3_per_atom": 23.28, "magnetic_order": "antiferromagnetic", "kind_of_order_is_decided_in_this_method": true, "net_moment_μB_per_formula_unit": 0.0, "formation_energy_with_spin_orbit_eV_per_atom": -0.995, "band_gap_with_spin_orbit_eV": 0.0, "states_at_fermi_level_with_spin_orbit_per_eV_per_atom": 0.87, "dimensions_of_bonding": 3, "is_polar": false, "nearest_neighbours_Å": {"Np–Pt": 2.93}, "neighbours": {"Np": "7 Pt (1 at 2.93, 4 at 2.98 and 2 at 3.15 Å) and 2 Np at 3.69 Å", "Pt": "7 Np (1 at 2.93, 4 at 2.98 and 2 at 3.15 Å) and 2 Pt at 3.00 Å"}, "lowest_mixture_of_other_formulas": [{"formula": "Np3Pt4", "space_group": "R-3", "share_of_atoms": 0.583, "formation_energy_eV_per_atom": -1.055, "structure_is_by_analogy": true}, {"formula": "Np3Pt2", "space_group": "R-3", "share_of_atoms": 0.417, "formation_energy_eV_per_atom": -0.84, "structure_is_by_analogy": true}], "energy_above_that_mixture_meV_per_atom": -106}, "structure": {"cell": {"a": 3.874, "b": 10.844, "c": 4.434}, "sites": [["Np", "4c", 0, 0.136, 0.25], ["Pt", "4c", 0, 0.4066, 0.25]], "relaxed_in": "r²SCAN", "before_relaxation": {"source": "a calculated one from the Materials Project", "space_group": "Cmcm", "cell": {"a": 3.935, "b": 10.805, "c": 4.364}, "sites": [["Np", "4c", 0, 0.1353, 0.25], ["Pt", "4c", 0, 0.4056, 0.25]]}}, "measured": ["The measured magnetic order is antiferromagnetic, at low temperature (Smith and Hill, Physica Status Solidi (b), 1974).", "The measured Néel temperature is 27 K (Smith and Hill, Physica Status Solidi (b), 1974).", "A real order can be non-collinear, or repeat over a longer distance than any of the few arrangements that are calculated."], "notes_on_the_results": {"notes": ["Another structure of this formula, in space group Pnma, lies 2 meV per atom above the crystal, which counts as a tie, and has nearly the same volume.", "In its magnetic order, a distortion strains the crystal by up to 0.2% and shifts atoms by up to 0.03 Å, which is averaged out in the structure that is given.", "Spin–orbit coupling's change in the states at the Fermi level is so large that it may come from a sharp peak in the density of states, and is then unreliable."]}, "run_times": {"relaxation_and_ground_state": ["r²SCAN single point, 8 runs (spin-polarised): from 17 s (4 atoms, 120 k-points) to 88 s (8 atoms, 240 k-points, light settings) on 4 vCPUs (AMD EPYC), summing to 6.9 min.", "r²SCAN single point, 8 runs (8 atoms, spin-polarised, light settings): from 24 s to 2.3 min (both of those: 270 k-points) on 16 vCPUs (AMD EPYC), summing to 7.5 min.", "r²SCAN single point (8 atoms, 560 k-points, spin-polarised): 6.3 min on 32 vCPUs (AMD EPYC).", "r²SCAN relaxation, 5 runs (spin-polarised): from 73 s (4 atoms, 480 k-points, 7 steps) to 15 min (8 atoms, 240 k-points, 14 steps) on 16 vCPUs (AMD EPYC), summing to 46 min.", "r²SCAN single point with band energies, 2 runs (8 atoms, 560 k-points, spin-polarised): 7.2 min (bands at 340 k-points) and 7.9 min (bands at 339 k-points) on 32 vCPUs (AMD EPYC).", "r²SCAN single point with density of states (8 atoms, 120 k-points, 960-point k-mesh for the density of states, spin-polarised): 4.0 min on 16 vCPUs (AMD EPYC).", "r²SCAN+SOC single point with density of states (8 atoms, 120 k-points, 960-point k-mesh for the density of states): 28 min on 16 vCPUs (AMD EPYC).", "Together these used 35 vCPU-hours."]}}